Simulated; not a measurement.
{"formula": "CaAuSn2", "space_group": "Cmcm", "property": "electric field gradients and quadrupole couplings", "method": {"name": "r²SCAN", "program": "dft", "known_error": "These runs use's own PAW data, which differ from the ground state's."}, "notes": ["The gradients are for atoms at rest. Vzz is the tensor's principal value of largest size. A coupling is the size of eQVzz/h, for the isotope's tabulated quadrupole moment Q (Stone, IAEA, INDC(NDS)-0833, 2021).", "Spin–orbit coupling is left out, which can move the gradients at and beside Au and Sn. In our tests it moved some heavy elements' by next to nothing, and Bi's in Bi₂Se₃ by over half.", "The remaining notes are on the crystal's structure and ground state.", "r²SCAN puts grey tin, the reference for Sn, about 0.1 eV per atom too far below white tin, the metal (against the real difference in Mehl et al., arXiv:2010.07168). So a metal's formation energy can be about 0.1 eV too high for each Sn atom, as our fit to measured intermetallics also finds, with a wide scatter. That changes its energy above the hull only where elemental Sn is a competing phase."], "caution": "Some of these results are doubtful; see the notes after them.", "structure": {"cell": {"a": 4.509, "b": 11.703, "c": 7.514}, "sites": [["Ca", "4c", 0, 0.0817, 0.25], ["Au", "4c", 0, 0.8132, 0.25], ["Sn", "8f", 0, 0.3677, 0.0404]], "relaxed_in": "r²SCAN", "starting_structure": "a calculated one from the Alexandria database"}, "values": {"sites": {"Ca": {"Vzz_1e21_V_per_m2": 0.61, "asymmetry": 0.21, "isotope": "43Ca", "quadrupole_coupling_size_MHz": 0.597, "highest_NQR_line_MHz": 0.127}, "Au": {"Vzz_1e21_V_per_m2": 6.93, "asymmetry": 0.99, "isotope": "197Au", "quadrupole_coupling_size_MHz": 91.7, "highest_NQR_line_MHz": 52.7}, "Sn": {"Vzz_1e21_V_per_m2": 12.9, "asymmetry": 0.69}}}, "ground_state": {"method": "r²SCAN", "program": "dft", "energy_above_hull_meV_per_atom": 111, "magnetic_order": "none"}, "notes_on_the_results": {"notes": ["By Löwdin's projections in the DFT code, Au's d orbitals hold 9.61 electrons, and dxy + dx²−y² − (dxz + dyz)/2 − dz² is −0.06, with z along the axis of Vzz. These counts move charge from anions to cations, so they compare only between sites with like neighbours, and to about 0.03 electron. A positive imbalance makes Vzz more positive, but uneven p orbitals, which aren't counted, often outweigh it.", "The gradient at Au is less sure than the known error says. Those of linear gold(I) were 11 to 38% too small, and those of square-planar gold(III) up to 1.9 mm/s off, most of all where the measured one is near zero.", "At Ca and Sn, a coarser mesh of k-points may change the gradient by up to a quarter, or by 0.04 × 10²¹ V/m² where it is small.", "Where the asymmetry is near 1, Vzz's sign and axis say little."]}, "run_times": {"this_property": ["r²SCAN single point with electric field gradients (8 atoms, 2,160 k-points): 4.0 min on 4 vCPUs (Intel Xeon).", "r²SCAN single point with electric field gradients on a coarser k-mesh as a check (8 atoms, 960 k-points): 2.2 min on 4 vCPUs (Intel Xeon).", "r²SCAN single point (8 atoms, 540 k-points): 29 s on 4 vCPUs (AMD EPYC).", "Together these used 27 vCPU-minutes."]}}